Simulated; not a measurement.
{"formula": "HgCd3Se4", "space_group": "Pmn2_1", "property": "self-trapping of a carrier as a small polaron", "of": {"carrier": "hole"}, "method": {"name": "r²SCAN+rVV10 supercell at one k-point, searched from several distortions in PBEsol, with the carrier's self-interaction avoided by taking its energy from an orbital of the distorted, neutral cell and its forces from a run with a twentieth of it", "program": "VASP 6.6.1, with our DFT code for the permittivities", "known_error": "In 34 cases in oxides and halides, of which only three were free holes, it agreed with measurement on whether a carrier traps itself."}, "notes": ["A starting distortion around a single atom was calculated for Se, and for no other element.", "Only a few of the crystal's bonds and sites were distorted, so a trap elsewhere isn't ruled out.", "The values leave out spin–orbit coupling.", "The remaining notes are on the crystal's structure and ground state.", "Without spin–orbit coupling, a narrow gap in r²SCAN+rVV10 of a compound of Sb, Te, Hg or Tl can be too wide as well as too narrow.", "With spin–orbit coupling a gap in r²SCAN+rVV10 is usually too narrow, so it needn't be nearer the real one than the gap without."], "caution": "Some of these results are doubtful; see the notes after them.", "structure": {"cell": {"a": 8.643, "b": 7.488, "c": 7.061}, "sites": [["Hg", "2a", 0, 0.1661, 0], ["Cd", "2a", 0, 0.8335, 0.5008], ["Cd", "4b", 0.25, 0.6665, 0.0006], ["Se", "2a", 0, 0.1665, 0.6222], ["Se", "2a", 0, 0.8311, 0.1261], ["Se", "4b", 0.2485, 0.6658, 0.626]], "relaxed_in": "r²SCAN+rVV10", "starting_structure": "a calculated one from the Alexandria database"}, "values": {"trapping_energy_eV": 0.0}, "ground_state": {"method": "r²SCAN+rVV10", "program": "our DFT code", "energy_above_hull_meV_per_atom": 11, "magnetic_order": "none"}, "notes_on_the_results": {"notes": ["The supercell has 48 atoms, and its images lie 10.3 Å apart. In that cell, at one mean-value k-point, away from Γ, VASP relaxed four starting distortions with PBEsol, in which none bound the hole, and then the likeliest of them with r²SCAN+rVV10. In r²SCAN+rVV10, at that k-point, the undistorted cell's highest filled orbital is 77% on Se, 14% on Cd and 8% on Hg, counting only what lies within spheres about the atoms.", "No self-trapped hole was found. From the likeliest starting structure it spread too far to count as localised in both functionals, even when the forces that it exerts on the atoms were artificially increased. So the trapping energy is given as 0. A large polaron, wider than the cell, isn't ruled out.", "Another form of this crystal is 1 meV per atom lower, so this one may be unstable to a distortion that this supercell can't hold.", "The remaining notes are on the crystal's structure and ground state.", "The ground state's band edges weren't searched for again with spin–orbit coupling, so its gap with that may be too wide."]}, "run_times": {"this_property": ["Our DFT code, r²SCAN single point, 2 runs (16 atoms): 14 s (24 k-points) and 29 s (96 k-points) on 4 vCPUs (AMD EPYC).", "Our DFT code, r²SCAN single point with band energies (16 atoms, 54 k-points, bands at 90 k-points): 44 s on 16 vCPUs (AMD EPYC).", "Our DFT code, r²SCAN single point with band energies (16 atoms, 54 k-points, bands at 4 k-points): 20 s on 4 vCPUs (AMD EPYC).", "Our DFT code, r²SCAN DFPT Γ-point phonons, permittivity and Born charges with their ground state (16 atoms, 96 k-points, further k-points of its own for the field's response): 5.3 min on 16 vCPUs (AMD EPYC).", "pydefect, finite-size charge corrections: 2 s on 4 vCPUs (AMD EPYC)."]}}